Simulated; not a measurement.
{"formula": "Bi2(SeO3)2(SeO4)", "space_group": "C2/c", "property": "surface energy and band edges", "of": {"face": "(1 0 0)", "termination": "O, with O at 0.21 Å and Bi at 0.37 Å beneath it as cut"}, "method": {"name": "r²SCAN on a slab, with HSE06 for the band edges that are marked so", "program": "dft", "known_error": "In our tests on ten faces, ionisation energies were on average 0.4 eV off in HSE06 and 0.8 in r²SCAN, and up to 1.1 and 1.7 too low (MgO), and seven faces' affinities 0.3 and 0.4 eV off on average, and up to 0.9 and 1.2; the surface energy is untested."}, "notes": ["The cut breaks 6.5 Bi–O (2.28 Å) bonds per nm², besides 6.5 Bi–O (2.71 Å) contacts, for the two new faces together.", "The slab is bare and stoichiometric. A learned potential (PET-OMat) chose its cut and starting positions, from which r²SCAN relaxed it, with its middle held. A reconstruction may have been missed.", "The remaining notes are on the crystal's structure and ground state.", "With spin–orbit coupling a gap in r²SCAN is usually too narrow, so it needn't be nearer the real one than the gap without."], "caution": "Some of these results are doubtful; see the notes after them.", "values": {"surface_energy_J_per_m2": 0.39, "ionisation_energy_eV": 7.35, "electron_affinity_eV": 3.29, "ionisation_energy_hse06_eV": 7.96, "electron_affinity_hse06_eV": 2.97, "gap_at_face_eV": 4.06, "tensile_surface_stress_averaged_over_directions_N_per_m": -0.2, "outer_atoms_move_out_from_slab_middle_A": {"O": 0.01}}, "structure": {"cell": {"a": 15.994, "b": 7.568, "c": 8.089, "beta": 112.99}, "sites": [["Bi", "8f", 0.18, 0.1536, 0.1505], ["Se", "4e", 0, 0.8911, 0.25], ["Se", "8f", 0.1261, 0.4271, 0.4675], ["O", "8f", 0.0196, 0.2282, 0.9318], ["O", "8f", 0.0927, 0.0121, 0.305], ["O", "8f", 0.1294, 0.3747, 0.2654], ["O", "8f", 0.1914, 0.2711, 0.6112], ["O", "8f", 0.2053, 0.3995, 0.0185]], "relaxed_in": "r²SCAN", "starting_structure": "a measured one from the Crystallography Open Database", "slab": {"atoms": 90, "thickness_A": 22.1, "surface_cell": {"a": 7.57, "b": 8.09, "gamma": 90.0}}}, "ground_state": {"method": "r²SCAN", "program": "dft", "energy_above_hull_meV_per_atom": 0, "magnetic_order": "none"}, "notes_on_the_results": {"notes": ["Relaxing moves O atoms by up to 1.8 Å, so the values are of a face that has rearranged, and may no longer end as it was cut.", "The values leave out spin–orbit coupling, which takes the crystal's gap from 4.06 to 3.65 eV, and can move both band edges.", "The remaining notes are on the crystal's structure and ground state.", "The ground state's band edges weren't searched for again with spin–orbit coupling, so its gap with that may be too wide.", "Without spin–orbit coupling, a wide gap in r²SCAN of an oxide of Bi is typically within about 10% of the measured edge of absorption."]}, "run_times": {"this_property": ["The learned potential PET-OMat, first guess at the structure, which DFT may not use (30 atoms): 15 s on 4 vCPUs (AMD EPYC).", "The learned potential PET-OMat, screening and relaxations of candidate slabs, 3 runs (at most 128 atoms): from 6.5 min (1 face) to 19 min (12 faces) on 16 vCPUs (AMD EPYC), summing to 33 min.", "r²SCAN relaxation in a fixed cell, 8 runs (cell with vacuum): from 39 s (60 atoms, 6 k-points, 10 steps) to 2.3 min (150 atoms, 4 k-points, 8 steps) on 16 vCPUs (AMD EPYC), summing to 9.2 min.", "r²SCAN single point, 12 runs (cell with vacuum): from 14 s (60 atoms, 9 k-points) to 70 s (150 atoms, 6 k-points) on 16 vCPUs (AMD EPYC), summing to 5.3 min.", "r²SCAN single point, 3 runs (30 atoms, 36 k-points): 15 to 33 s each on 4 vCPUs (AMD EPYC), summing to 80 s.", "r²SCAN single point with band energies, 4 runs (cell with vacuum): from 58 s (90 atoms, 9 k-points, bands at 16 k-points) to 3.0 min (150 atoms, 6 k-points, bands at 17 k-points) on 16 vCPUs (AMD EPYC), summing to 6.3 min.", "r²SCAN single point with band energies (30 atoms, 16 k-points, bands at 1 k-point): 13 s on 4 vCPUs (AMD EPYC).", "HSE06 single point with band energies (30 atoms, 16 k-points, bands at 3 k-points): 30 s on 16 vCPUs (AMD EPYC).", "HSE06 single point (90 atoms, 2 k-points, cell with vacuum): 38 min on 32 vCPUs (AMD EPYC).", "HSE06 single point, 3 runs (60 atoms, 4 k-points, cell with vacuum): 63 to 86 min each on 16 vCPUs (AMD EPYC), summing to 3.6 h.", "Together these used 93 vCPU-hours.", "These runs were for 4 cuts of its faces together."]}}